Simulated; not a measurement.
{"formula": "TiCuSi2", "space_group": "I4/mmm", "property": "orbital make-up of the electronic states", "method": {"name": "r²SCAN, with Löwdin's projections of the states", "program": "our DFT code", "known_error": "In our tests on 61 crystals, our DFT code and VASP agreed within 0.05 eV on a centre and 1 point on a share nine times in ten, but another choice of orbitals often changes a share by 10 to 60% of itself, and typically moves a centre by 0.1 eV, or by 0.3 for an early metal's d and 0.7 for a metal's p."}, "notes": ["Our DFT code projects the states on free atoms' orbitals, made orthogonal by Löwdin's method, and our own script averages over energy, so counts and shares are approximate.", "A shell's centre is the mean energy of the middle 80% of its filled states, over all its element's atoms, and its marks are the means around their 10% and 90% points. Its count includes its share of the bonds, so a formally empty shell has one too.", "Energies are from the Fermi level, and states are counted down to −12 eV, or −17 for Ti 3d and Si 3p. A shell may have gaps between its marks, so its centre is a mean and needn't be a level. Weight in a distant band can pull a mark far out, and the centre too.", "Densities of states are of both spins, and are converged to about 5%, except beside narrow peaks and in dips. Those at the Fermi level are averaged over about 0.1 eV, so beside a steep edge they take in its tail.", "The rest of the states lies in shells that aren't named, such as most elements' outer s, or in no orbital, as between the atoms. Most metals' empty p shells aren't projected on, so their neighbours' counts and shares take in part of that weight."], "caution": "The crystal's structure or ground state is in some doubt; see the notes after the results.", "structure": {"cell": {"a": 3.6, "c": 16.927}, "sites": [["Ti", "4e", 0, 0, 0.1136], ["Cu", "4d", 0, 0.5, 0.25], ["Si", "4c", 0, 0.5, 0], ["Si", "4e", 0, 0, 0.3424]], "relaxed_in": "r²SCAN", "starting_structure": "a calculated one from the Alexandria database"}, "values": {"filled_shells": {"Ti 3d": {"electrons_per_atom": 3.1, "centre_eV": -2.38, "lower_mark_eV": -6.3, "upper_mark_eV": -0.5}, "Cu 3d": {"electrons_per_atom": 9.7, "centre_eV": -4.01, "lower_mark_eV": -5.4, "upper_mark_eV": -2.5}, "Si 3p": {"electrons_per_atom": 3.0, "centre_eV": -4.1, "lower_mark_eV": -8.5, "upper_mark_eV": -1.2}}, "states_at_the_fermi_level_per_eV_per_atom": 0.35, "mean_states_per_eV_per_atom_in_ranges_from_the_fermi_level": {"−1.5 to 0 eV": 0.43, "−0.3 to 0 eV": 0.28, "0 to 0.3 eV": 0.45, "0 to 1.5 eV": 0.5}, "shares_at_the_fermi_level_percent": {"Ti 3d": 58, "Si 3p": 28, "Cu 3d": 5, "the rest": 9}, "states_at_the_fermi_level_per_eV_per_atom_of_its_element": {"Ti 3d": 0.8, "Cu 3d": 0.071, "Si 3p": 0.19}}, "ground_state": {"method": "r²SCAN", "program": "our DFT code", "energy_above_hull_meV_per_atom": 96, "magnetic_order": "none"}, "notes_on_the_results": {"notes": ["Within 1.5 eV of the Fermi level the density of states, per eV and atom and averaged over about 0.1 eV, is highest (0.72) at +1.30 eV. Within 1.5 eV of the Fermi level it is lowest (0.26) at −0.35 eV.", "The remaining notes are on the crystal's structure and ground state.", "The crystal lies 96 meV per atom above another structure of this formula, one built by analogy with a form of HfCuSi₂, in space group P4/nmm."]}, "run_times": {"this_property": ["Our DFT code, r²SCAN single point with density of states (8 atoms, 10×10×10 k-mesh, 19×19×19 k-mesh for the density of states): 32 s on 16 vCPUs (Intel Xeon)."]}}